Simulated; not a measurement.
{"formula": "Mg2TiO4", "space_group": "Fd-3m", "property": "point defect", "of": {"defect": "Cl on O's site"}, "method": {"name": "r²SCAN supercell at one k-point, searched from several starting structures in PBEsol, relaxed in VASP, given its energies by single points in our DFT code, corrected for its size, and set against HSE06's band edges", "program": "VASP 6.6.1 for the supercells' structures, with our DFT code for their energies, our DFT code for the band edges and the permittivity, and pydefect 0.10.1 for the correction", "known_error": "Twenty donors' levels were 0.15 eV from measured ones on average, but the seven deeper than 0.1 eV were 0.4 off and the worst 1.4; formation energies were 0.5 eV off for Schottky and Frenkel pairs, nearly all in halides, and a like calculation of neutral oxygen vacancies was 0.8 eV off. All those tests but the oxygen vacancies' had VASP's energies for the supercells, and not our DFT code's. The cells weren't relaxed again in our DFT code, which would usually change the energies only slightly. A capture's relaxation and emission peak are more sensitive to that."}, "notes": ["Charges from +1 to −1 were calculated, in a supercell of 84 atoms whose images lie 10.3 Å apart. There, at one mean-value k-point, away from Γ, VASP relaxed eleven defect structures with PBEsol, and then, with r²SCAN, the best at each charge that the defect held. A relaxation stops, often at its first step in the second functional, once it is predicted to gain under 4 meV more in the first or 8 meV in the second, and that gain is counted. One that runs out of steps may have up to 50 meV left. The size correction (after Kumagai and Oba) uses a static permittivity of 9.6.", "Only the nearest neighbours are listed, so longer bonds may be left out. In such a compound of Ti, HSE06's gap may be too wide as well as too narrow, and the levels' depths err with it. The edges' error also passes into the formation energies of charged states, and of those with a shallow or localised carrier.", "The remaining notes are on the crystal's structure and ground state.", "In a wide-gap oxide of Ti, V, Nb, Ta, Mo or W, the gap in r²SCAN is typically 0 to 15% below the measured edge of absorption, by our tests."], "caution": "Some of these results are doubtful; see the notes after them.", "values": {"host_band_gap_eV": 6.3, "stable_charges": [1, 0], "further_charges_may_be_stable": true, "transition_levels": [{"charges": "+1/0", "above_valence_band_eV": 4.16, "below_conduction_band_eV": 2.14, "kind": "electron localised at the defect"}], "formation_energy_with_fermi_level_at_valence_band_top_eV": {"+1": -2.2, "0": 1.96}, "formation_energy_with_fermi_level_in_mid_gap_eV": 0.95, "growth_for_these_energies": {"favours_the_defect": "most", "chemical_potentials_from_elements_at_0_K_eV": {"Cl": -2.6, "O": -4.65}, "in_equilibrium_with": ["solid MgTiO₃ from the Materials Project", "solid MgCl₂ from the Materials Project", "solid TiO from the Materials Project"]}, "unpaired_electrons": {"+1": 0, "0": 1}, "capture_of_a_carrier": {"charge_before": 0, "captures": "hole", "zero_phonon_line_eV": 4.16, "relaxation_energy_eV": 0.95, "mean_phonon_energy_meV": 76, "huang_rhys_factor": 12.4, "classical_barrier_to_nonradiative_capture_eV": 2.7, "emission_peak_if_radiative_eV": 3.21, "emission_width_at_300_K_eV": 0.67}}, "structure": {"origin_choice": 2, "cell": {"a": 8.378}, "sites": [["Mg", "16c", 0, 0, 0], ["Ti", "8b", 0.375, 0.375, 0.375], ["O", "32e", 0.2482, 0.2482, 0.2482]], "relaxed_in": "r²SCAN", "starting_structure": "a calculated one from the Open Quantum Materials Database"}, "ground_state": {"method": "r²SCAN", "program": "our DFT code", "energy_above_hull_meV_per_atom": 0, "magnetic_order": "none"}, "notes_on_the_results": {"notes": ["Aligned by the mean electrostatic potential, HSE06's valence-band top lies 0.76 eV below r²SCAN's, and its conduction-band bottom 0.56 eV above r²SCAN's, whose gap is 4.97 eV with the supercell's settings. Unless it is said below, a deep level stays put while those edges move, so its depth changes by that edge's shift.", "The formation energies and levels are from single points in our DFT code with r²SCAN, at the same k-point, on the structures that VASP relaxed: the perfect cell's and the defect's at charges of +1, 0 and −1, and also as the trapped electron distorts it. The elements' energies are our DFT code's too, as the chemical potentials are. The structures, the spins, the orbitals that decide which states count and the relaxation that follows a capture are VASP's. So are r²SCAN's own gap and band edges above, and the energy by which the perfect crystal traps a carrier, which therefore compares only roughly with the energies here.", "At the level (+1/0) the electron is localised on a single Ti (one with 1 Cl and 6 O neighbours). Its energy is taken from the orbital that it fills, in the distorted cell with that orbital empty, since r²SCAN would spread it out, and moves with the conduction-band bottom from r²SCAN to HSE06. It isn't known whether the defect can turn negative, since no starting structure put a second electron into the first one's distortion.", "At a charge of +1, it has 3 Mg at 2.39 to 2.42 Å, 1 Ti at 2.43 Å and 3 O at 2.88 Å, where O had 1 Ti at 1.84 Å, 3 Mg at 2.08 Å and 3 O at 3.00 Å, and lies 0.3 Å off the site, and one Ti atom has moved 0.9 Å away from the defect's site. At a charge of 0 the defect has the localised electron. 86% of its orbital is on one Ti. The Ti's 6 bonds to O, of 1.82 to 2.62 Å, lengthen by between 0.03 and 0.27 Å, and its bond to Cl, of 2.43 Å, shortens by 0.09 Å. The Ti moves 0.22 Å relative to those neighbours.", "At a charge of 0 the defect can capture a hole from the valence-band top, which frees 4.16 eV. The atoms then move, by 1.9 amu^½ Å in mass-weighted distance, and give 0.95 eV to phonons, so the emission peaks at 3.21 eV. Of that relaxation, 0.37 eV is the correction for the cell's size, mostly for the ions' polarisation beyond it. The motion and its forces are only those within the cell. By the forces that set off that motion, the phonons' mean energy is 76 meV, and so the Huang–Rhys factor is 12. That makes the band 0.63 eV wide at half its height in the cold, and 0.67 eV at 300 K. The two states' parabolas cross 2.7 eV up, which is the classical barrier to capture without light. Any error in HSE06's gap passes into these energies. Stiff modes rule the phonons' mean energy, so the Huang–Rhys factor is a lower bound. The hole is taken from its band's edge, though by this method it first traps itself in this crystal, by 0.57 eV, which would lower the zero-phonon line by as much. In our tests in GaN, this method's emission peaks were 0.15 to 0.9 eV too low.", "At a charge of −1, r²SCAN's own state would be stable. It is left out, since this method can't put a further electron's energy on the same footing as the trapped first one's, so the defect may well turn negative.", "These further numbers aren't settled. A state at a charge of −1 isn't counted, since this method can't put a further, loosely held electron on the same footing as the trapped first one. If it is counted, then by r²SCAN's own states, at +1, 0 and −1, without the trapped one, (0/−1) lies 0.69 eV below the conduction-band bottom.", "By this method an electron also traps itself in the perfect crystal, by 1.04 eV, so no more than the rest of its depth binds it to the defect.", "Cl₂ and O₂ are taken as no richer than at 1000 K and 1 bar, and all else is at 0 K. With the Fermi level less than 2.20 eV above the valence-band top its energy is below zero, so it would form until it had pushed the Fermi level back. The supercell's shape and volume were held, and the strain around this Cl reaches its images, so the formation energies may be too high or too low."]}, "run_times": {"this_property": ["Our DFT code, r²SCAN single point (14 atoms, 4×4×4 k-mesh): 5 s on 4 vCPUs (AMD EPYC).", "Our DFT code, HSE06 single point with band energies (14 atoms, 4×4×4 k-mesh, bands at 1 k-point): 31 s on 16 vCPUs (AMD EPYC).", "Our DFT code, r²SCAN single point with band energies (14 atoms, 5×5×5 k-mesh, bands at 4 k-points): 9 s on 4 vCPUs (AMD EPYC).", "Our DFT code, r²SCAN DFPT Γ-point phonons, permittivity and Born charges with their ground state (14 atoms, 4×4×4 k-mesh, further k-points of its own for the field's response): 22 s on 16 vCPUs (AMD EPYC).", "pydefect, finite-size charge corrections, 15 runs: 2 to 3 s each on 4 vCPUs (AMD EPYC), summing to 39 s.", "Our DFT code, r²SCAN single point, 5 runs (84 atoms, 1 k-point): from 24 s to 80 s (spin-polarised) on 4 vCPUs (Intel Xeon), summing to 3.6 min.", "Our DFT code, r²SCAN single point with band energies (14 atoms, 5×5×5 k-mesh, bands at 16 k-points): 6 s on 4 vCPUs (Intel Xeon).", "Its runs, timed or not, include those on the perfect crystal, and any on an element, but not those behind its hull of competing phases."]}}